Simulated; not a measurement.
{"formula": "SrHfZn4", "space_group": "P6/mmm", "property": "orbital make-up of the electronic states", "method": {"name": "r²SCAN, with Löwdin's projections of the states", "program": "our DFT code", "known_error": "In our tests on 61 crystals, our DFT code and VASP agreed within 0.05 eV on a centre and 1 point on a share nine times in ten, but another choice of orbitals often changes a share by 10 to 60% of itself, and typically moves a centre by 0.1 eV, or by 0.3 for an early metal's d and 0.7 for a metal's p."}, "notes": ["Our DFT code projects the states on free atoms' orbitals, made orthogonal by Löwdin's method, and our own script averages over energy, so counts and shares are approximate.", "A shell's centre is the mean energy of the middle 80% of its filled states, over all its element's atoms, and its marks are the means around their 10% and 90% points. Its count includes its share of the bonds, so a formally empty shell has one too.", "In our tests against measurement (in arXiv:1505.05245 and arXiv:2007.11150), r²SCAN put the d states of Zn and Cd 1.6 to 3.2 eV too high.", "Energies are from the Fermi level, and states are counted down to −17 eV. A shell may have gaps between its marks, so its centre is a mean and needn't be a level. Weight in a distant band can pull a mark far out, and the centre too.", "Densities of states are of both spins, and are converged to about 5%, except beside narrow peaks and in dips. Those at the Fermi level are averaged over about 0.1 eV, so beside a steep edge they take in its tail.", "The rest of the states lies in shells that aren't named, such as most elements' outer s, or in no orbital, as between the atoms. Most metals' empty p shells aren't projected on, so their neighbours' counts and shares take in part of that weight.", "The empty d shell of Sr is projected on for the shares, and not for the counts.", "The d shell of Sr is wide enough to take in part of the neighbours' states, so its weight at the Fermi level can be too high.", "These states are calculated without spin–orbit coupling, which would split Hf 5d."], "values": {"filled_shells": {"Hf 5d": {"electrons_per_atom": 4.0, "centre_eV": -2.05, "lower_mark_eV": -6.0, "upper_mark_eV": -0.4}, "Zn 3d": {"electrons_per_atom": 9.9, "centre_eV": -7.37, "lower_mark_eV": -7.8, "upper_mark_eV": -6.9}}, "states_at_the_fermi_level_per_eV_per_atom": 0.37, "mean_states_per_eV_per_atom_in_ranges_from_the_fermi_level": {"−1.5 to 0 eV": 0.56, "−0.3 to 0 eV": 0.4, "0 to 0.3 eV": 0.37, "0 to 1.5 eV": 0.46}, "shares_at_the_fermi_level_percent": {"Hf 5d": 38, "Sr 4d": 27, "Zn 3d": 2, "the rest": 33}, "states_at_the_fermi_level_per_eV_per_atom_of_its_element": {"Sr 4d": 0.6, "Hf 5d": 0.86, "Zn 3d": 0.01}}, "structure": {"cell": {"a": 4.357, "c": 7.459}, "sites": [["Sr", "1a", 0, 0, 0], ["Hf", "1b", 0, 0, 0.5], ["Zn", "4h", "1/3", "2/3", 0.3146]], "relaxed_in": "r²SCAN", "starting_structure": "a guess, made by putting other elements into another crystal's structure, and relaxing or resizing it with learned potentials"}, "ground_state": {"method": "r²SCAN", "program": "our DFT code", "energy_above_hull_meV_per_atom": 0, "magnetic_order": "none"}, "notes_on_the_results": {"notes": ["Within 1.5 eV of the Fermi level the density of states, per eV and atom and averaged over about 0.1 eV, is highest (0.94) at −1.05 eV. It stays above half of that from −1.33 to −0.43 eV. Within 1.5 eV of the Fermi level it is lowest (0.31) at the lower end of that range."]}, "run_times": {"this_property": ["Our DFT code, r²SCAN single point with density of states, 2 runs (6 atoms, 500 k-points, 2,601-point k-mesh for the density of states): 23 to 29 s each on 4 vCPUs (AMD EPYC).", "Of these, the runs added for the analysis of the shells (methods run: r²SCAN) used 1.9 vCPU-minutes.", "Of these, the runs added for the analysis of the Fermi level (methods run: r²SCAN) used 92 vCPU-seconds.", "A calculation may also rest on runs that weren't added for it."]}}